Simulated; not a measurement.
{"formula": "Ca2LaGaN", "space_group": "P4/mmm", "property": "electric field gradients and quadrupole couplings", "method": {"name": "r²SCAN", "program": "dft", "known_error": "In our tests on 74 crystals, none a known magnet or with a U, 83 quadrupole couplings lay typically 10% from the measured ones, but small ones can be far off, and in four salts with nearly degenerate d orbitals Fe's Mössbauer splittings were mostly 1.6 to 3 times too large."}, "notes": ["The gradients are those of the magnetic state, whose order, uneven filling of the orbitals or slight distortion can give a site a gradient or an asymmetry that the structure's symmetry forbids."], "caution": "Some of these results are doubtful; see the notes after them.", "values": {"sites": null}, "structure": {"cell": {"a": 4.859, "c": 5.048}, "sites": [["Ca", "2e", 0, 0.5, 0.5], ["La", "1a", 0, 0, 0], ["Ga", "1c", 0.5, 0.5, 0], ["N", "1b", 0, 0, 0.5]], "relaxed_in": "r²SCAN", "starting_structure": "a calculated one from the Alexandria database"}, "ground_state": {"method": "r²SCAN", "program": "dft", "energy_above_hull_meV_per_atom": 14, "magnetic_order": "antiferromagnetic"}, "notes_on_the_results": {"notes": ["The gradients are for atoms at rest. Vzz is the tensor's principal value of largest size, in 10²¹ V/m², and η its asymmetry. C_Q is the size of eQVzz/h, for ⁶⁹Ga, which has spin 3/2 and Q = +171 mb (Stone, IAEA, INDC(NDS)-0833, 2021). None is given as a value, since a gradient at Ga didn't settle.", "The gradient at Ga didn't settle, since its Vzz of about +0.74 changes by 0.21 on a coarser mesh of k-points.", "Vzz at other sites: Ca −8.22 to −7.91, La −30.8, N −2.08.", "At another element's site that isn't called unsure, a coarser mesh of k-points may change the gradient by up to a quarter, or by 0.04 × 10²¹ V/m² where it is small.", "The remaining notes are on the crystal's structure and ground state.", "Only some starts reach its moments, and DFT often gives such a metal moments that the real one lacks, so this one's may not be real.", "In its magnetic order, a distortion strains the crystal by up to 0.2%, which is averaged out in the structure that is given."]}, "run_times": {"this_property": ["r²SCAN single point with electric field gradients, 2 runs (20 atoms, spin-polarised): 48 s (192 k-points) and 97 s (400 k-points) on 16 vCPUs (AMD EPYC)."]}}